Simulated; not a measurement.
{"formula": "RbK2OBr", "space_group": "P4/mmm", "property": "spin–orbit splittings at the band edges", "method": {"name": "r²SCAN with spin–orbit coupling", "program": "dft", "known_error": "In our tests on 11 semiconductors with no atom heavier than tellurium, r²SCAN's split-off energies were typically 5% under the measured ones (in Carrier and Wei, arXiv:cond-mat/0403409), while its gaps are usually too narrow, and its spin splittings have had only one test against measurement (Sakano et al., arXiv:1205.3005)."}, "notes": ["The bands, and so the gap, were made self-consistent with spin–orbit coupling, with no atom moved.", "The crystal has an inversion, which with time reversal keeps every level twofold, so no band's spins are split."], "caution": "The crystal's structure or ground state is in some doubt; see the notes after the results.", "structure": {"cell": {"a": 5.155, "c": 5.444}, "sites": [["Rb", "1a", 0, 0, 0], ["K", "2e", 0, 0.5, 0.5], ["O", "1b", 0, 0, 0.5], ["Br", "1c", 0.5, 0.5, 0]], "relaxed_in": "r²SCAN+rVV10", "starting_structure": "a calculated one from the Alexandria database"}, "values": {"r²SCAN_gap_without_the_coupling_eV": 1.1, "r²SCAN_gap_with_the_coupling_eV": 1.1, "valence_top_at": "Γ", "conduction_bottom_at": "Γ", "valence_spin_splitting_meV": 0, "valence_spin_splitting_coefficient_α_eV_Å": 0, "conduction_spin_splitting_meV": 0, "conduction_spin_splitting_coefficient_α_eV_Å": 0}, "ground_state": {"method": "r²SCAN+rVV10", "program": "dft", "energy_above_hull_meV_per_atom": 31, "magnetic_order": "none"}, "notes_on_the_results": {"notes": ["Without the coupling, the valence edge at Γ has three levels within 163 meV. With it, the second pair of levels there lies 155 meV lower than the first, and the third 172 meV lower. The closest fit to one threefold level has a split-off energy of 23 meV. That doesn't count as a value, since unrelated levels can fit so small an energy by chance.", "Without the coupling, the conduction edge isn't a threefold level that lies clear of the other bands, so it gets no split-off energy.", "The remaining notes are on the crystal's structure and ground state.", "At its size, the gap in r²SCAN+rVV10 is typically 20 to 40% too narrow, by our tests, and can be under half the real one."]}, "run_times": {"this_property": ["r²SCAN single point, 2 runs (5 atoms): 7 s (5×5×5 k-mesh) and 10 s (250 k-points) on 4 vCPUs (Intel Xeon).", "r²SCAN single point with band energies, 2 runs (5 atoms, 5×5×5 k-mesh): 7 s (bands at 3 k-points) and 11 s (bands at 61 k-points) on 4 vCPUs (Intel Xeon).", "r²SCAN+SOC single point with band energies (5 atoms, 5×5×5 k-mesh, with a search for the band edges over many further k-points): 9 s on 16 vCPUs (Intel Xeon).", "Together these used 4.7 vCPU-minutes."]}}